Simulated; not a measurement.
{"formula": "SbOBr", "space_group": "C2/m", "property": "spin–orbit splittings at the band edges", "method": {"name": "r²SCAN with spin–orbit coupling", "program": "dft", "known_error": "In our tests on 11 semiconductors with no atom heavier than tellurium, r²SCAN's split-off energies were typically 5% under the measured ones (in Carrier and Wei, arXiv:cond-mat/0403409), while its gaps are usually too narrow, and its spin splittings have had only one test against measurement (Sakano et al., arXiv:1205.3005)."}, "notes": ["The bands, and so the gap, were made self-consistent with spin–orbit coupling, with no atom moved.", "The crystal has an inversion, which with time reversal keeps every level twofold, so no band's spins are split.", "Coordinates of k are in the reciprocal axes of the conventional cell.", "The remaining notes are on the crystal's structure and ground state.", "The gap in r²SCAN+rVV10 is typically 20 to 30% too narrow, by our tests."], "values": {"r²SCAN_gap_without_the_coupling_eV": 2.04, "r²SCAN_gap_with_the_coupling_eV": 2.0, "valence_top_at": "near k = (1, 0.06, −0.5)", "conduction_bottom_at": "near k = (0, 0.42, 0.5)", "valence_spin_splitting_meV": 0, "valence_spin_splitting_coefficient_α_eV_Å": 0, "conduction_spin_splitting_meV": 0, "conduction_spin_splitting_coefficient_α_eV_Å": 0}, "structure": {"cell": {"a": 10.613, "b": 3.694, "c": 7.43, "beta": 102.36}, "sites": [["Sb", "4i", 0.2117, 0, 0.309], ["O", "4i", 0.3321, 0, 0.5589], ["Br", "4i", 0.1043, 0, 0.7977]], "relaxed_in": "r²SCAN+rVV10", "starting_structure": "a calculated one from the Alexandria database"}, "ground_state": {"method": "r²SCAN+rVV10", "program": "dft", "energy_above_hull_meV_per_atom": 85, "magnetic_order": "none"}, "notes_on_the_results": {"notes": ["Without the coupling, neither edge is a threefold level that lies clear of the other bands, so no split-off energy is given.", "The remaining notes are on the crystal's structure and ground state.", "The crystal lies 85 meV per atom above another structure of this formula, one from the Materials Project in space group P2_1/c, whose strongest bonds, judged by their lengths, form a three-dimensional network."]}, "run_times": {"this_property": ["r²SCAN single point, 2 runs (6 atoms): 6 s (72 k-points) and 13 s (288 k-points) on 4 vCPUs (Intel Xeon).", "r²SCAN single point with band energies, 3 runs (6 atoms, 72 k-points): from 15 s (bands at 50 k-points) to 33 s (bands at 134 k-points) on 4 vCPUs (Intel Xeon), summing to 70 s.", "r²SCAN+SOC single point with band energies (6 atoms, 72 k-points, with a search for the band edges over many further k-points): 10 s on 16 vCPUs (Intel Xeon).", "Together these used 8.6 vCPU-minutes."]}}